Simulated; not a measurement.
{"formula": "Li4Pu3SbS8", "space_group": "R-3m", "property": "effective masses", "method": {"name": "r²SCAN without spin–orbit coupling or phonons, as the bare bands' conductivity masses, averaged over each edge's carriers at 300 K", "program": "The DFT code and BoltzTraP2 26.3.1"}, "notes": ["A carrier's mass is the harmonic mean over directions.", "The distance to the next band is the least at one k-point, among the states within 0.1 eV of the edge.", "A density-of-states mass is that of one band with both spins which would hold as many carriers.", "The moments are held in their order, which a real crystal may have lost at 300 K. Another order, even of nearly the same energy, can halve or double a heavy mass.", "Values are capped at 50 mₑ. A heavier mass is only rough, and the interpolation's noise can make it far too light.", "The calculated cell is nearly 4 copies of a smaller one. That folds the bands, so the next band can be the same one, brought from another wavevector.", "In reality an actinide's 5f bands are much changed by spin–orbit coupling and by correlation, which are left out, so the figures for any edge that is made of them are only a rough guide.", "The remaining notes are on the crystal's structure and ground state.", "A partly filled 5f shell has several states in r²SCAN, and a calculation can end in one that is up to 0.1 eV per atom above the lowest, with another gap and another ranking of the magnetic orders.", "r²SCAN puts the filled 5f levels of plutonium too high and the empty ones too low, so the real gap may be much wider than r²SCAN's.", "With spin–orbit coupling a gap in r²SCAN is usually too narrow, so it needn't be nearer the real one than the gap without.", "r²SCAN can choose the wrong magnetic order, or give one to a crystal that really has none."], "caution": "Some of these results are doubtful; see the notes after them.", "structure": {"cell": {"a": 7.989, "c": 18.476}, "sites": [["Li", "3a", 0, 0, 0], ["Li", "9e", 0.5, 0, 0], ["Pu", "9d", 0.5, 0, 0.5], ["Sb", "3b", 0, 0, 0.5], ["S", "6c", 0, 0, 0.251], ["S", "18h", 0.1649, 0.8351, 0.5841]], "relaxed_in": "r²SCAN", "starting_structure": "a calculated one from the Alexandria database"}, "values": {"electron_mass_mₑ": 7.9, "electron_masses_by_direction_mₑ": {"in the ab plane": 5.9, "along c": 25}, "electron_density_of_states_mass_mₑ": 15, "effective_density_of_conduction_states_at_300_K_per_cm3": 1.4e+21, "distance_to_the_next_conduction_band_of_its_spin_eV": 0.0, "distance_to_the_conduction_bottom_of_the_other_spin_eV": 0.53, "hole_mass_mₑ": 38, "hole_masses_by_direction_mₑ": {"in the ab plane": 31, "along c": "over 50"}, "hole_density_of_states_mass_mₑ": 14, "effective_density_of_valence_states_at_300_K_per_cm3": 1.3e+21, "distance_to_the_next_valence_band_of_its_spin_eV": 0.0, "distance_to_the_valence_top_of_the_other_spin_eV": 0.65}, "ground_state": {"method": "r²SCAN", "program": "dft", "energy_above_hull_meV_per_atom": 22, "magnetic_order": "ferromagnetic", "kind_of_order_is_decided_in_this_method": false}, "notes_on_the_results": {"notes": ["Holes: 30.9 mₑ in the ab plane and 71 along c, with a harmonic mean of 38.0. Their density-of-states mass, that of one band with both spins which would hold as many carriers as all their valleys do, is 13.7 mₑ. At the edge's own wavevector, the next band of its spin lies 0.03 eV lower. Among the states within 0.1 eV of the edge, that vertical distance falls to zero. The other spin's edge lies about 0.65 eV lower.", "The gap of these bands, 0.81 eV, is well under HSE06's, 1.92, so their edges may be other states than the real ones, or have other shapes.", "The interpolation failed our checks on a uniform k-mesh of 196 points, so these masses are from one of 448, with any finer points near the band edges.", "The remaining notes are on the crystal's structure and ground state.", "The ground state's moments on plutonium are the spins alone, without the orbital moments that spin–orbit coupling brings. The real moments on plutonium, and their order, may be quite different, or they may vanish.", "The magnetic order is undecided, since the lowest states are too close to rank with confidence.", "The gap depends on the order: in r²SCAN and on the same k-points, another state, with opposed spins and no net moment, has a gap that is 0.06 eV wider."], "on_the_method": {"known_error": "We have no test on magnets or on bands as narrow as its electrons' and holes', whose masses depend strongly on the functional, and whose real carriers often hop as small polarons."}}, "run_times": {"this_property": ["r²SCAN single point with band energies, 14 runs (16 atoms, 128 k-points, spin-polarised): from 30 s (bands at 55 k-points) to 2.6 min (bands at 378 k-points) on 16 vCPUs (Intel Xeon), summing to 21 min.", "BoltzTraP2, band interpolation and Boltzmann transport (16 atoms, 16 bands, 357 irreducible k-points): 7 s on 4 vCPUs (Intel Xeon).", "BoltzTraP2, band interpolation and Boltzmann transport (16 atoms, 16 bands, 1,215 irreducible k-points): 49 s on 32 vCPUs (AMD EPYC).", "Together these used 5.9 vCPU-hours."]}}